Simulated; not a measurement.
{"formula": "PuIn3", "space_group": "Pm-3m", "property": "plasma frequency and Fermi velocity", "method": {"name": "r²SCAN", "program": "The DFT code and BoltzTraP2 26.3.1", "known_error": "In our tests on 28 metals, its plasma frequencies missed the measured ones by 13% in the median and were mostly too high, most of all in the magnets Fe and FeSn, at 1.7 and 2.6 times the measured."}, "notes": ["BoltzTraP2 interpolated the bands from 660 irreducible k-points. The sums over the Fermi surface are at 300 K, without spin–orbit coupling, averaged over magnetic domains. The plasma frequency is Drude's, unscreened. All electrons are taken to have one mean free path λ, which isn't calculated. Correlations that make electrons heavier are left out.", "In reality an actinide's 5f bands are much changed by spin–orbit coupling and by correlation, which are left out, so these figures are only a rough guide wherever those bands reach the Fermi level.", "These are the figures of the magnetic order that is given, and can change much with that order.", "The remaining notes are on the crystal's structure and ground state.", "A partly filled 5f shell has several states in r²SCAN, and a calculation can end in one that is up to 0.1 eV per atom above the lowest, with another gap and another ranking of the magnetic orders. In our tests, r²SCAN's volumes for metals with moments on plutonium ran from 6% too small to 10% too large.", "The ground state's moments on plutonium are the spins alone, without the orbital moments that spin–orbit coupling brings. The real moments on plutonium, and their order, may be quite different, and in many such metals they vanish.", "DFT can miss strong correlation in the 5f bands of plutonium, so the real states at the Fermi level may be quite different.", "r²SCAN can give a metal moments that are too large, or that the real one lacks, and can choose the wrong order."], "caution": "The crystal's structure or ground state is in some doubt; see the notes after the results.", "values": {"plasma_frequency_eV": 2.87, "rms_fermi_velocity_1e5_m_per_s": 3.59, "resistivity_times_mean_free_path_1e-16_ohm_m2": 23.7}, "structure": {"cell": {"a": 4.65}, "sites": [["Pu", "1a", 0, 0, 0], ["In", "3c", 0, 0.5, 0.5]], "relaxed_in": "r²SCAN", "starting_structure": "a measured one from the Crystallography Open Database"}, "ground_state": {"method": "r²SCAN", "program": "dft", "energy_above_hull_meV_per_atom": 0, "magnetic_order": "antiferromagnetic"}, "notes_on_the_results": {"notes": ["The remaining notes are on the crystal's structure and ground state.", "Learned potentials relaxed some other structures of this formula and put them higher, and DFT didn't calculate them, so one may still be lower.", "In its magnetic order, a distortion strains the crystal by up to 0.3%, which is averaged out in the structure that is given."]}, "run_times": {"this_property": ["r²SCAN single point with band energies, 7 runs (8 atoms, 432 k-points, spin-polarised): from 19 s (bands at 48 k-points) to 49 s (bands at 660 k-points) on 16 vCPUs (AMD EPYC), summing to 3.6 min.", "BoltzTraP2, band interpolation and Boltzmann transport, 4 runs (8 atoms, 18 bands): from 4 s (48 irreducible k-points) to 10 s (660 irreducible k-points) on 4 vCPUs (AMD EPYC), summing to 26 s.", "Together these used 59 vCPU-minutes."]}}